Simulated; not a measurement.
{"title": "A matched pair for the selective deposition of Ru: Ru(C₆H₆)(chd), with BuSH as the inhibitor, on TiN(100) and on SiO₂", "precursor": "Ru(C₆H₆)(chd) [(benzene)(1,3-cyclohexadiene)ruthenium]", "inhibitor": "BuSH [butanethiol]", "co-reactant": "H₂ [hydrogen]", "series": ["Selective deposition: each precursor, after BuSH [butanethiol], on two surfaces. The first is bare TiN(100), and the second is amorphous SiO₂ with 4.1 OH per nm²", "Selective deposition: Ru(C₆H₆)(chd) [(benzene)(1,3-cyclohexadiene)ruthenium], after each inhibitor, on two surfaces. The first is bare TiN(100), and the second is amorphous SiO₂ with 4.1 OH per nm²"], "method": "Plane-wave PAW DFT, on periodic slabs. Learned potentials quenched any glass and proposed the poses and paths, and r²SCAN+rVV10 refined the lowest, so it gives the structures, bond lengths and charges. The other functionals' energies are single points on those structures, with hybrids only where the slab has a gap. A lower pose or path may exist, and only a few sorts of first reaction were searched. On a layer those were up to three sorts at what is left of the surface, and one attack on the inhibitor.", "known_errors": "Such calculations failed our test of whether they predict a measured selectivity. A kinetic rule, which we fixed beforehand, turned their energies into a call of growth on one surface, on the other, or with no selectivity. It was right for 22 of 50 published cases (44%), where always saying “no selectivity” is right for 25. Of the 25 selective cases it got 6 and had 3 backwards, and it called 9 of the other 25 selective. Where all the functionals agreed it was right for 19 of 38. On 24 further cases it got 11, as does that same guess. This tests the slabs, the energies and that rule together, and says nothing of any one energy's accuracy. The simpler comparisons of rates that are given here weren't tested themselves, and neither they nor the methods' agreement should be read as a forecast of whether or where a film grows. Each surface is one small, ideal patch, which is taken to stay as it is. A rate is that of the most reactive site that was found, however scarce, so a face with few such sites can seem as reactive as one with many. Steps, grain boundaries, dirt, later reactions, the precursor's decomposition in the gas and the growth of nuclei are left out, so a ratio of first steps' rates isn't a film's selectivity. This method's transition states missed our check against measurements: r²SCAN+rVV10 put 18 of 19, mostly of small molecules on silicon and metals, lower against the gas than experiments do, and was off by 0.38 eV on average (76% of their mean size, or 3.7 decades in a rate at 250 °C), and rev-vdW-DF2 by 0.30 eV (59%). A second check judged r²SCAN+rVV10's mean errors by pass marks that we fixed beforehand. Its measurements are mostly of small molecules, and its desorptions mostly of weakly bound ones, near 200 K. The 55 free-energy barriers to desorption from metals were 22% off, mostly too high, which passes, but is no better than guessing one value for all (rev-vdW-DF2 was 30% off, mostly too low, and misses). Without Au and Ag r²SCAN+rVV10's error is 32%, which would miss. The 31 on bare oxides and graphite were 18% off, which passes (rev-vdW-DF2 was 29% off, and misses). The 20 prefactors of desorption were 1.5 decades off, mostly too high, which only just passes, but is no better than guessing one value for all. The 16 free-energy barriers to a first reaction on metals were 26% off, mostly too low, which misses (rev-vdW-DF2 was 26% off, mostly too low, and misses). The 14 free-energy barriers to a layer's decomposition on metals were 51% off, mostly too high, which misses, and is no better than guessing one value for all (rev-vdW-DF2 was 50% off, and misses). The worst was four times too high, in a perfect layer that left its fragments no free site, and 3 more layers gave no value. The 10 chances that a precursor reacts at a collision were 4.2 decades off, too high in 8, which misses, and is no better than guessing one value for all (rev-vdW-DF2 was 4.0 decades off, too high in 8, and misses). About half of those references are our estimates from the dose that saturates a face, whereas the calculation is for its best site. The 12 chances that H₂ or CH₄ reacts at a collision with a metal were 1.6 decades off, too high in 12, which passes (rev-vdW-DF2 was 1.0 decades off, too high in 10, and passes). The 43 full layers' densities were 27% off, which misses. On metals the outcome was right for 42 of 43 molecules that react on heating, and 18 of 27 that leave whole, which misses. Another 5 of its slowest cases hadn't ended. No rate was checked for a precursor of Mo, Ru or Hf, on a native oxide, or for any precursor on a layer. The SiO₂ slab isn't in its lowest form. The values here count from the slab as it was prepared, unless they say otherwise.", "definitions": "Energies are electronic ones, in eV, with no zero-point term. A binding energy, a top and a reaction energy count from the surface and the molecule apart, and are negative where they lie lower. A reaction's top is its highest saddle, or what stands in for one, and its products may lie higher still. Its barrier is that top above the whole molecule's bound state, as it's given. No barrier was searched between that state and the gas or a path's start, so the desorption barrier is taken as the binding's size. A reaction's values are those of the site where its path was followed, and its product may lie lower at another. A table of the fastest reaction's rates takes each method's own fastest at each temperature. Where an earlier saddle is given, though, it does lie between the gas and the bound state, and the top is the highest after it. But on a layer each reaction's way in from the gas was followed too, and gives the top where it's the harder step. A layer's loss counts from the intact layer, with any co-reactant apart. It's that of one of the better-held molecules, so a weaker one may go sooner, and the last ones later. A method that has no value for it is given r²SCAN+rVV10's in the fates. Those and the uptakes are a freshly dosed layer's, before any co-reactant. A star marks what is bound to the surface, and ·H a molecule or ligand that has taken up a hydrogen.", "rates": {"about": "Rates are by transition-state theory, from each named method's energies on r²SCAN+rVV10's structures, with a value for each temperature. The spread is the range of the methods' logarithms. rev-vdW-DF2 and optB88-vdW are close kin, so their agreement shows little. Gases are ideal, with their translation, rigid rotation, symmetry number and spin. Calculated vibrations are r²SCAN+rVV10's harmonic ones, of the whole molecule and of the surface's light atoms that it engages. A small imaginary one counts as real, and any under 50 cm⁻¹ is raised to that. Estimated vibrations come from a rule of ours, which turns a gas's rigid motions into soft vibrations and is fitted to calculated ones, so their prefactors are only typical ones. On 919 calculated states, most of them outside that fit, it misses the free energy's thermal part by 12% on average (about 13-fold in a rate at 280 °C), and by far more with bulky ligands, so it's shifted to match a like calculated state where there is one. For a bulky precursor that is bonded or reacting on an insulator's layer, that shift instead comes from fits of ours to how tightly its structure is held, made on about 4,000 calculated states. With each face left out in turn, they miss those states' thermal part by 5% on average (about threefold in a rate at 250 °C). They're less sure in the most crowded states, and at a top that is no saddle. On a conductor's layer the same fits are used, and are less sure, since they were made on insulators. They're corrected there by half of their mean miss on the clean face, for that precursor or else for others. Every site is taken to cover 0.2 nm², to match the calculated one, to ignore its neighbours and to trap each molecule that strikes it while it's empty. Desorption follows from that by detailed balance. Where an earlier saddle lies between the gas and the bound molecule, desorption has to cross that too. “At once” marks a constant over kT/h, about 10¹³ s⁻¹, where this theory fails and no spread is given. A reaction's rate is how fast an unreacted site is converted for good, if that were its only reaction. A product can fall back until its by-product leaves, or until a further step uses it up, which is assumed to take a second. Only the time that a site spends unreacted is counted, so a rate can exceed that step's. A layer's group that leaves as a molecule counts as lost only once it's in the gas. An H atom that splits off an arriving molecule on a metal is assumed not to return. The rate includes the wait for a molecule, so it can't exceed the collisions, and methods that all reach that limit may still differ on the barrier. Tunnelling, other conformers and a weakly bound molecule's free gliding are left out, so the spread isn't the whole error. These are single steps on an ideal face, and not rates of growth.", "celsius": [150, 250, 350], "pressures_Pa": {"precursor": 10, "inhibitor": 100, "co-reactant": 100}}, "surfaces": {"TiN(100)": {"is": "bare TiN(100)", "work_function_eV": {"r²SCAN+rVV10": 2.79}}, "SiO₂": {"is": "amorphous SiO₂ with 4.1 OH per nm²", "note": "This is one patch of 1.5 nm² of one glass, whose sites differ from each other and from other patches'. It has strained small rings, and hollows about 5 Å deep.", "slab's_band_edges_from_the_vacuum_eV": {"r²SCAN+rVV10": {"highest_filled": -8.15, "lowest_empty": -1.93}, "HSE06-D3(BJ)": {"highest_filled": -9.09, "lowest_empty": -1.75}}}}, "precursor_on_the_clean_surfaces": {"TiN(100)": {"cell": "1.16 nm², 104 atoms before the gas, 3×3 k-points and 510 eV", "doubts": ["Some of these results are doubtful; see the notes after them."], "whole_molecule": {"held_by": "1 bond between its Ru and the face's N, 1 bond between its H and the face's Ti and 2 bonds between its C and the face's Ti", "shortest_distances_Å": {"its Ru to the face's N": 2.07, "its H to the face's Ti": 1.95, "its C to the face's Ti": 2.53}, "its_most_stretched_bond": "Ru–C, by 78%", "bader_charge_of_the_bound_molecule_e": -0.66, "binding_energy_eV": {"rev-vdW-DF2": -0.9, "optB88-vdW": -1.15}, "vibrations": "calculated"}, "fastest_reaction_by_r²SCAN+rVV10_at_250_C": {"equation": "Ru(C₆H₆)(chd) → Ru(chd)* + C₆H₆*, and then C₆H₆ leaves to the gas", "doubts": ["Some of these results are doubtful; see the notes after them."], "sort": "scission of its Ru–C₆H₆ bond", "lengths_at_its_top_Å": {"Ru–C, parting": 2.79}, "reaction_energy_with_the_by_product_in_the_gas_eV": {"r²SCAN+rVV10": -0.97, "rev-vdW-DF2": -0.82, "optB88-vdW": -1.03, "spread": "0.21 eV (22%)"}, "desorption_barrier_of_the_by_product_eV": {"r²SCAN+rVV10": 0.9, "rev-vdW-DF2": 0.73, "optB88-vdW": 0.89, "spread": "0.17 eV (19%)"}, "vibrations": "calculated", "log10_prefactor_per_second_at_250_C": 13.7, "notes_on_the_results": {"doubts": ["Its path starts from a form in which a ring has slipped on its metal. The one way there that DFT traced has a saddle above the rest of its path, at about +0.16 eV in r²SCAN+rVV10. The bound molecule lies behind that too, so it counts in the rate from the gas, but not in the barrier from there. Another way might be lower.", "Its by-product was taken away and the rest relaxed. A short scan of any bond that held it met nothing harder than the reaction itself, but no saddle was searched for, so the rate is an upper limit."]}}, "notes_on_the_results": {"doubts": ["The bound molecule has a bond far longer than in the gas (Ru–C, by 78%), so it's only loosely called whole. Its binding, and the barriers that count from it, are those of a molecule that has already opened or partly come apart."]}}, "SiO₂": {"cell": "1.45 nm², 101 atoms before the gas, 1×1 k-points and 540 eV", "whole_molecule": {"held_by": "no bond or hydrogen bond, going by distances", "shortest_distances_Å": {"its C to the face's H": 2.11}, "bader_charge_of_the_bound_molecule_e": 0.08, "binding_energy_eV": {"r²SCAN+rVV10": -1.08, "rev-vdW-DF2": -0.96, "optB88-vdW": -1.28, "HSE06-D3(BJ)": -1.19, "ωB97M-V": -1.16, "spread": "0.32 eV (30%)"}, "vibrations": "calculated", "desorption": {"log10_prefactor_per_second_at_250_C": 17.9, "log10_rate_constant_per_second": {"r²SCAN+rVV10": [6.6, 8.8, 10.2], "rev-vdW-DF2": [8.0, 9.9, 11.2], "optB88-vdW": [4.2, 6.8, 8.6], "HSE06-D3(BJ)": [7.7, 9.3], "ωB97M-V": [5.6, 8.0, 9.6]}}}, "fastest_reaction_by_r²SCAN+rVV10_at_250_C": {"equation": "O–H* + Ru(C₆H₆)(chd) → O–Ru(C₆H₆)(chd·H)*", "doubts": ["Its top is the highest structure on the lowest way through all that DFT's search calculated, and may be no true saddle.", "Some of these results are doubtful; see the notes after them."], "sort": "addition of the face's O–H to its chd ligand and its Ru", "lengths_at_its_top_Å": {"O–H, parting": 1.34, "H–C, forming": 1.45, "Ru–O, forming": 3.23}, "bader_charge_of_the_gas's_atoms_at_its_end_e": 0.79, "reaction_energy_eV": {"r²SCAN+rVV10": -1.37, "rev-vdW-DF2": -1.22, "optB88-vdW": -1.64, "HSE06-D3(BJ)": -1.33, "ωB97M-V": -1.46, "spread": "0.42 eV (31%)"}, "vibrations": "calculated", "log10_prefactor_per_second_at_250_C": 12.4, "notes_on_the_results": {"doubts": ["An approximate top stands in for its transition state, so its rate is rough. By r²SCAN+rVV10 at 250 °C its product mostly falls back, so its rate rests on the assumed further step, and would be higher if that is quicker."]}}, "other_reactions": [{"equation": "O–H* + Ru(C₆H₆)(chd) → O–Ru(chd)(C₆H₆·H)*", "doubts": ["Some of these results are doubtful; see the notes after them."], "r²SCAN+rVV10": {"reaction_energy_eV": -0.51}, "notes_on_the_results": {"doubts": ["At 250 °C its product mostly falls back.", "Another proposed path, which might be lower, came to nothing in DFT.", "A path with a saddle 0.33 eV lower was passed over, for its poorer product or its other stages.", "Its reaction energy is that of a lower form of the product, to which no way was calculated."]}}, {"equation": "Ru(C₆H₆)(chd) → Ru(C₆H₆)* + chd, with further changes of bonds", "doubts": ["Its rate, and any one energy for its whole equation, let the by-product leave as the product takes its settled form, which has more bonds to the face. No barrier to that was searched for, so the rate is an upper limit."], "r²SCAN+rVV10": {"reaction_energy_with_the_by_product_in_the_gas_eV": 1.05}, "notes_on_the_results": {"doubts": ["Bonds other than its own changed too, and the energies include that."]}}]}}, "inhibitor_on_the_clean_surfaces": {"TiN(100)": {"cell": "1.16 nm², 104 atoms before the gas, 3×3 k-points and 510 eV", "whole_molecule": {"held_by": "1 bond between its S and the face's Ti", "shortest_distances_Å": {"its S to the face's Ti": 2.68}, "bader_charge_of_the_bound_molecule_e": -0.04, "binding_energy_eV": {"r²SCAN+rVV10": -1.06, "rev-vdW-DF2": -0.93, "optB88-vdW": -1.07, "spread": "0.14 eV (13%)"}, "vibrations": "calculated", "desorption": {"log10_prefactor_per_second_at_250_C": 17.6, "log10_rate_constant_per_second": {"r²SCAN+rVV10": [6.0, 8.3, 9.8], "rev-vdW-DF2": [7.6, 9.6, 10.8], "optB88-vdW": [5.9, 8.2, 9.7], "spread": [1.7, 1.4, 1.1]}}}, "fastest_reaction_by_r²SCAN+rVV10_at_250_C": {"equation": "BuSH → SBu* + H*, by S–H scission, with the H going to the face's N", "doubts": ["Some of these results are doubtful; see the notes after them."], "sort": "scission of its S–H bond at the face's N", "lengths_at_its_top_Å": {"S–H, parting": 1.55, "H–N, forming": 1.45}, "bader_charge_of_the_gas's_atoms_at_its_end_e": -0.27, "vibrations": "calculated and estimated", "log10_prefactor_per_second_at_250_C": 13.4, "notes_on_the_results": {"doubts": ["By r²SCAN+rVV10 at 250 °C its H could return within a second, so its rate holds only if that H is carried off."]}}, "other_reactions": [{"equation": "BuSH → SBu* + H*, by S–H scission, on the face's metal atoms"}, {"equation": "BuSH → SH* + C₄H₉*"}]}, "SiO₂": {"cell": "1.45 nm², 101 atoms before the gas, 1×1 k-points and 540 eV", "whole_molecule": {"held_by": "2 hydrogen bonds between its S and the face's H", "shortest_distances_Å": {"its S to the face's H": 2.17}, "bader_charge_of_the_bound_molecule_e": 0.09, "binding_energy_eV": {"r²SCAN+rVV10": -0.94, "rev-vdW-DF2": -0.9, "optB88-vdW": -1.14, "HSE06-D3(BJ)": -1.03, "ωB97M-V": -0.94, "spread": "0.24 eV (26%)"}, "vibrations": "calculated", "desorption": {"log10_prefactor_per_second_at_250_C": 17.4, "log10_rate_constant_per_second": {"r²SCAN+rVV10": [7.6, 9.5, 10.8], "rev-vdW-DF2": [8.1, 9.9, 11.1], "optB88-vdW": [5.2, 7.5, 9.1], "HSE06-D3(BJ)": [6.5, 8.6, 10.0], "ωB97M-V": [7.6, 9.5, 10.8], "spread": [2.9, 2.4, 2.0]}}}, "fastest_reaction_by_r²SCAN+rVV10_at_250_C": {"equation": "OH* + BuSH → SBu* + H₂O", "sort": "condensation of its S–H with the face's O–H group", "lengths_at_its_top_Å": {"S–H, parting": 1.68, "Si–O, parting": 1.74, "H–O, forming": 1.16, "Si–S, forming": 2.47}, "desorption_barrier_of_the_by_product_eV": {"r²SCAN+rVV10": 0.2, "rev-vdW-DF2": 0.06, "optB88-vdW": 0.13, "HSE06-D3(BJ)": 0.06, "ωB97M-V": 0.17, "spread": "0.14 eV (70%)"}, "vibrations": "calculated", "log10_prefactor_per_second_at_250_C": 11.9}, "other_reactions": [{"equation": "BuSH → SBu* + H*, by S–H scission, opening one of the face's Si–O bonds", "notes_on_the_results": {"doubts": ["At 250 °C its product mostly falls back.", "A path with a saddle 0.12 eV lower was passed over, for its poorer product or its other stages."]}}]}}, "inhibitor_layers": {"TiN(100)": {"form": "a layer of C₄H₉S from BuSH, held by S–Ti bonds (BuSH → C₄H₉S* + ½ H₂)", "doubts": ["Some of these results are doubtful; see the notes after them."], "molecules_in_the_cell": 10, "molecules_per_nm2": 5.6, "height_Å": 7.6, "bonds_to_the_face": {"S–Ti": {"for_each_molecule": 1.8, "mean_Å": 2.59}}, "share_of_the_face_hidden_from_above": 1.0, "widest_opening_from_above_Å": 0.1, "widest_opening_with_one_missing_Å": 0.3, "energy_of_adding_the_first_eV": {"r²SCAN+rVV10": -1.57, "rev-vdW-DF2": -1.33, "optB88-vdW": -1.49, "spread": "0.24 eV (15%)"}, "loss_by_heat": {"equation": "C₄H₉S* → C₄H₉* + S*", "doubts": ["Like thiolates on this face pass their alkyl to a neighbour's S, over far lower tops. No such path was calculated here, so the layer may go sooner than this.", "Some of these results are doubtful; see the notes after them."], "reaction_energy_eV": {"r²SCAN+rVV10": 2.25, "rev-vdW-DF2": 2.47, "optB88-vdW": 2.38, "spread": "0.22 eV (10%)"}, "vibrations": "calculated and estimated", "notes_on_the_results": {"doubts": ["By r²SCAN+rVV10 at 250 °C its product mostly falls back, so its rate of crossing is an upper limit on its decomposing by this path.", "A stretch of its way has no located saddle, and a higher one may lie there.", "In C₄H₉S* → C₄H₉* + S* nothing was followed to the gas. Its products lie where the path ended, which may be far above their lowest places. So the molecule may decompose nearly as fast as it crosses that top.", "The layer is crowded, in that its weakest molecule gains up to 0.6 eV less than a lone one in r²SCAN+rVV10. Any one molecule's loss can relieve that, so a fast loss may only thin the layer."]}}, "loss_by_H₂": {"equation": "C₄H₉S* + H₂ → BuSH + H* (one of its paths)", "doubts": ["Some of these results are doubtful; see the notes after them."], "vibrations": "calculated", "notes_on_the_results": {"doubts": ["A stretch of its way has no located saddle, and a higher one may lie there.", "This is of H₂'s binding. No bound state of the whole molecule was found.", "The layer is crowded, in that its weakest molecule gains up to 0.6 eV less than a lone one in r²SCAN+rVV10. Any one molecule's loss can relieve that, so a fast loss may only thin the layer."]}}, "notes_on_the_results": {"doubts": ["The program warned of the cell with 8 molecules (density in vacuum).", "The program warned of the cell with 10 molecules (density in vacuum).", "The program warned of the cell with 11 molecules (density in vacuum)."]}}, "SiO₂": {"form": "a layer of C₄H₉S from BuSH, held by S–Si bonds, in place of some of the face's OH (BuSH + OH* → C₄H₉S* + H₂O)", "molecules_in_the_cell": 5, "molecules_per_nm2": 3.4, "height_Å": 3.5, "bonds_to_the_face": {"S–Si": {"for_each_molecule": 1.0, "mean_Å": 2.11}}, "share_of_the_face_hidden_from_above": 0.94, "widest_opening_from_above_Å": 1.6, "widest_opening_with_one_missing_Å": 2.4, "face's_protons_left_in_the_cell": {"O–H": 1}, "energy_of_adding_the_first_eV": {"r²SCAN+rVV10": 0.24, "rev-vdW-DF2": 0.19, "optB88-vdW": 0.06, "HSE06-D3(BJ)": 0.06, "ωB97M-V": 0.2, "spread": "0.18 eV (75%)"}, "notes_on_the_results": {"doubts": ["By r²SCAN+rVV10 this form wouldn't be taken up in 100 s at 100 Pa and then stay for a second, between 100 and 300 °C, so the layer may not form.", "At 200 °C, with the inhibitor at 100 Pa and what it gives off at 0.1 Pa, this layer's free energy is about 1.7 eV a cell above that of the clean face, by r²SCAN+rVV10 and a lone molecule's thermal terms. So it would fill only with more of the inhibitor, or less of that gas."]}}}, "precursor_on_a_full_layer": {"TiN(100)": {"cell": "1.78 nm², with 300 atoms in the slab and its layer, 2×2 k-points and a cutoff of 510 eV", "whole_molecule": {"held_by": "no bond or hydrogen bond, going by distances", "shortest_distances_Å": {"its H to an inhibitor's H": 2.24}, "height_of_its_Ru_above_the_undisturbed_layer's_highest_heavy_atom_Å": 3.7, "bader_charge_of_the_bound_molecule_e": 0.01, "binding_energy_eV": {"r²SCAN+rVV10": -0.47, "rev-vdW-DF2": -0.41, "optB88-vdW": -0.61, "spread": "0.20 eV (43%)"}, "vibrations": "estimated", "desorption": {"log10_rate_constant_per_second": {"r²SCAN+rVV10": ["at once", "at once", "at once"], "rev-vdW-DF2": ["at once", "at once", "at once"], "optB88-vdW": [12.0, "at once", "at once"]}}}, "notes_on_the_results": {"doubts": ["The search met a form of the layer that lies 0.61 eV below the one that it was given, and its energies count from that."]}}, "SiO₂": "It wasn't calculated, since this layer isn't shown to stay at any of these temperatures, by any of the methods."}, "precursor_on_a_layer_with_one_molecule_missing": {"TiN(100)": {"cell": "1.78 nm², with 286 atoms in the slab and its layer, 2×2 k-points and a cutoff of 510 eV", "whole_molecule": {"held_by": "no bond or hydrogen bond, going by distances", "shortest_distances_Å": {"its H to an inhibitor's H": 2.19}, "height_of_its_Ru_above_the_undisturbed_layer's_highest_heavy_atom_Å": 2.5, "bader_charge_of_the_bound_molecule_e": 0.01, "binding_energy_eV": {"r²SCAN+rVV10": -0.62, "rev-vdW-DF2": -0.55, "optB88-vdW": -0.81, "spread": "0.26 eV (42%)"}, "vibrations": "estimated", "desorption": {"log10_rate_constant_per_second": {"r²SCAN+rVV10": [11.9, "at once", "at once"], "rev-vdW-DF2": [12.7, "at once", "at once"], "optB88-vdW": [9.6, 11.2, 12.3], "spread": [3.1, null, null]}}}, "notes_on_the_results": {"doubts": ["The search met a form of the layer that lies 0.21 eV below the one that it was given, and its energies count from that."]}}, "SiO₂": "It wasn't calculated, since this layer isn't shown to stay at any of these temperatures, by any of the methods."}, "comparison": {"about": "These are calculated steps on ideal slabs, and no forecast of whether or where a film grows, even where the methods agree. A rule that we built on such steps called 22 of 50 published cases of selective deposition rightly (44%), where always saying “no selectivity” gets 25. What follows comes from the same states as the rates above. The precursor's uptake is how often an empty site gains it for at least a second. Where the bound molecule stays that long, every collision is assumed to count, less any that a calculated saddle before that state turns back. Otherwise it's the collisions times the chance of its likeliest reaction that leaves its central atom there. It has a range where a product can fall back or carry that atom off, or where the whole molecule, if it ignored its neighbours, would fill most sites but leaves within a second, as the further step that uses that state up takes a second or no time. Where r²SCAN+rVV10 has a by-product leave within that second, its calculated exit is the further step, and gives no range. By our own criterion the inhibitor stays where a lone molecule takes the layer's form within 100 s at 100 Pa, and then can't return to the gas within a second. A form that loses an H to a metal, or an acidic one to a bare metallic nitride's N or a metal's adsorbed O (whose hop to the metal is assumed), stays instead unless it's over 0.2 eV uphill in free energy, with that H adsorbed or gone as H₂ at 0.1 Pa, and always where we lack the H's energy. The layer is then taken to be complete, unless heat removes one of its molecules, or takes one over the top of a scission on a metal (other than a β hydrogen's), within a second, which may only thin it, and the precursor then has no rate. Nor has it where a form that wouldn't last crosses such a top, or loses one of two fragments other than H, sooner than it returns to the gas. Otherwise, where no form stays the surface is taken to be clean, though a few molecules may still break there, and where only another form does, whose layer wasn't calculated, the precursor has no rate. A layer is full by our own cut-off on what a further molecule gains, and a missing molecule's site is as it was before the inhibitor came. Further bonds, cross-links and reactions of a molecule's leftover ligands are left out, and only a few sorts of loss were searched. A form that has given off a by-product is assumed not to return, though on a hydroxylated oxide it might, by taking a neighbouring OH's proton.", "the_inhibitor's_fate": {"TiN(100)": {"note": "These leave out a possible way of decomposing, which wasn't searched.", "r²SCAN+rVV10": ["stays", "stays", "stays"], "rev-vdW-DF2": ["stays", "stays", "stays"], "optB88-vdW": ["stays", "stays", "stays"]}, "SiO₂": {"r²SCAN+rVV10": ["reacts too slowly to stay", "reacts too slowly to stay", "reacts too slowly to stay"], "rev-vdW-DF2": ["reacts too slowly to stay", "reacts too slowly to stay", "reacts too slowly to stay"], "optB88-vdW": ["reacts too slowly to stay", "reacts too slowly to stay", "reacts too slowly to stay"], "HSE06-D3(BJ)": ["reacts too slowly to stay", "reacts too slowly to stay", "reacts too slowly to stay"], "ωB97M-V": ["reacts too slowly to stay", "reacts too slowly to stay", "reacts too slowly to stay"]}}, "log10_of_the_precursor's_uptake_on_TiN(100)_over_that_on_SiO₂": {"without the inhibitor": {"r²SCAN+rVV10": ["-7.9 to -3.7", "-7.4 to -0.3", "-6.9 to 2.0"], "rev-vdW-DF2": ["-10.3 to -4.3", "-9.3 to -0.8", "-8.4 to 1.6"], "optB88-vdW": ["-6.9 to -5.8", "-6.6 to -2.0", "-6.3 to 0.6"], "spread": [3.4, 2.7, 2.1]}}, "at_250_C": {"the inhibitor": "By r²SCAN+rVV10, on TiN(100) the inhibitor stays, and on SiO₂ it reacts too slowly to stay. On TiN(100) the layer's form lasts only if the H that it loses is carried off. On TiN(100) the layer may decompose far sooner than calculated, by a scission that wasn't searched.", "without the inhibitor": "By r²SCAN+rVV10, on TiN(100) the precursor is taken up by reacting (Ru(C₆H₆)(chd) → Ru(chd)* + C₆H₆*, and then C₆H₆ leaves to the gas), at about 10^-3 s⁻¹. On TiN(100) part of that reaction's way has no calculated top, so the rate may be too high. On TiN(100) that reaction may have an easier way than the one that is given, so the rate may be too low. On SiO₂ the precursor is taken up by reacting (O–H* + Ru(C₆H₆)(chd) → O–Ru(C₆H₆)(chd·H)*), at very roughly 10^-3 s⁻¹, or at very roughly 10^4 s⁻¹ if that product, which can fall back, is used up at once. On SiO₂ the top is approximate, so the rate is rough. On SiO₂ that reaction may have an easier way than the one that is given, so the rate may be too low. Its calculated uptake is left undecided between the two by r²SCAN+rVV10 and rev-vdW-DF2, but at least tenfold faster on SiO₂ by optB88-vdW."}}, "run_times": {"about": "Measured hours of all the calculations that this pair draws on, most of which other records share. A card is a GPU.", "programs": ["dft", "dft", "PET-MAD-S 1.6.0", "simple-dftd3 1.7"], "r²SCAN+rVV10": {"core_hours": 2572.8, "card_hours": 1.14}, "rev-vdW-DF2": {"core_hours": 180.22}, "optB88-vdW": {"core_hours": 222.12}, "HSE06-D3(BJ)": {"core_hours": 2.63, "card_hours": 0.18}, "ωB97M-V": {"core_hours": 10.16, "card_hours": 0.36}, "searches, and other runs": {"core_hours": 1090.99, "card_hours": 0.34}}}